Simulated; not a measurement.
{"formula": "Ba2CaIn2P4", "space_group": "C2/m", "property": "phonon spectrum", "method": {"name": "harmonic phonons by finite displacements in r²SCAN+rVV10", "program": "The DFT code for the forces and phonopy 4.13 for the interpolation, with our own scripts for the force constants and sums", "known_error": "In our tests of r²SCAN on insulators without moments, the highest optical frequency at Γ, without any longitudinal shift, was typically 1.3% from the measured one (91 crystals) and the entropy at 298 K 1.2% (62), with nine in ten within about 6 and 4%, but one soft polar mode was 30% too low."}, "notes": ["The force constants are from frozen waves at 6 distinct wavevectors, on a superlattice that is at least 8 Å across.", "The LO–TO splitting is from Born charges and ε∞ found by perturbation theory with r²SCAN.", "The optical frequencies at Γ are without the shift of the longitudinal modes.", "On a superlattice under 10 Å across the displacements may be off by 5% or more, since it has few of the long waves on which they rest.", "The sums over the modes are given whether or not the crystal survives to each temperature, and leave out anharmonicity and thermal expansion.", "An instability between the calculated wavevectors could be missed, as could a weak one to a uniform strain.", "The Debye temperature is that of a Debye spectrum with the same mean frequency, and can lie far from the usual one, which rests on the sound waves.", "The dispersion's lines are in the reciprocal axes of the conventional cell, and run from Γ up to the wave that doubles the primitive cell. A point with * is interpolated, which is least sure for the lowest branches, and can make a real mode imaginary. At ζ = 0 the longitudinal modes have their shift for that direction. On a superlattice under 10 Å across, a low mode with * can be off by half or more, as one was in our test of HfVGe.", "Wavevectors q are in the reciprocal axes of the conventional cell."], "caution": "The crystal's structure or ground state is in some doubt; see the notes after the results.", "structure": {"cell": {"a": 16.009, "b": 4.176, "c": 7.614, "beta": 108.73}, "sites": [["Ba", "4i", 0.1219, 0, 0.5464], ["Ca", "2a", 0, 0, 0], ["In", "4i", 0.3339, 0, 0.0098], ["P", "4i", 0.2141, 0, 0.2025], ["P", "4i", 0.4807, 0, 0.254]], "relaxed_in": "r²SCAN+rVV10", "starting_structure": "a calculated one from the Alexandria database"}, "values": {"has_imaginary_modes": false, "highest_frequency_cm-1": 348, "optical_frequencies_at_gamma_cm-1": [54, 59, 70, 75, 84, 92, 94, 96, 116, 133, 134, 158, 183, 186, 186, 224, 227, 230, 250, 255, 270, 272, 317, 328], "highest_longitudinal_frequency_at_gamma_cm-1": 348, "frequencies_at_zone_boundary_cm-1": {"q = (0, 0, 1/2)": [34, 40, 53, 53, 55, 63, 77, 80, 93, 94, 104, 119, 129, 131, 159, 181, 188, 188, 224, 229, 236, 252, 255, 272, 283, 324, 343], "q = (1, 0, 0)": [44, 48, 49, 51, 71, 73, 75, 83, 86, 87, 96, 105, 135, 136, 158, 186, 199, 210, 225, 234, 235, 250, 255, 268, 276, 329, 342], "q = (1, 0, 1/2)": [45, 47, 51, 60, 71, 71, 75, 77, 81, 86, 98, 110, 133, 137, 160, 187, 199, 199, 224, 229, 243, 251, 255, 274, 279, 314, 338], "q = (1/2, 1/2, 0)": [59, 64, 72, 74, 80, 82, 87, 93, 94, 99, 108, 129, 140, 160, 173, 182, 193, 194, 229, 242, 249, 255, 256, 292, 294, 307, 323], "q = (1/2, 1/2, 1/2)": [61, 62, 68, 69, 78, 82, 87, 87, 94, 107, 110, 132, 145, 165, 173, 178, 192, 194, 229, 237, 241, 255, 258, 292, 293, 308, 321]}, "dispersion_cm-1": {"(ζ, 0, 0)": {"ζ = 0": [0, 0, 0, 54, 60, 70, 75, 84, 92, 96, 106, 116, 133, 138, 164, 183, 186, 224, 226, 227, 235, 250, 255, 271, 272, 328, 342], "ζ = 1/2*": [27, 28, 43, 53, 63, 70, 73, 87, 88, 92, 99, 114, 134, 138, 161, 186, 190, 217, 224, 232, 236, 250, 255, 269, 274, 328, 342], "ζ = 1": [44, 48, 49, 51, 71, 73, 75, 83, 86, 87, 96, 105, 135, 136, 158, 186, 199, 210, 225, 234, 235, 250, 255, 268, 276, 329, 342]}, "(0, ζ, 0)": {"ζ = 0": [0, 0, 0, 54, 59, 73, 75, 84, 92, 94, 96, 116, 134, 138, 158, 183, 185, 186, 227, 230, 238, 255, 270, 272, 305, 317, 328], "ζ = 1/2*": [59, 68, 69, 74, 80, 85, 86, 88, 93, 99, 114, 126, 140, 160, 177, 182, 184, 200, 228, 241, 250, 255, 256, 291, 294, 307, 323], "ζ = 1": [44, 48, 49, 51, 71, 73, 75, 83, 86, 87, 96, 105, 135, 136, 158, 186, 199, 210, 225, 234, 235, 250, 255, 268, 276, 329, 342]}, "(0, 0, ζ)": {"ζ = 0": [0, 0, 0, 54, 59, 70, 75, 84, 92, 96, 102, 116, 133, 147, 163, 183, 186, 186, 224, 227, 231, 250, 255, 272, 282, 328, 340], "ζ = 1/4*": [22, 25, 46, 53, 55, 67, 75, 83, 85, 93, 105, 118, 132, 141, 161, 181, 187, 187, 224, 228, 233, 251, 255, 272, 283, 326, 342], "ζ = 1/2": [34, 40, 53, 53, 55, 63, 77, 80, 93, 94, 104, 119, 129, 131, 159, 181, 188, 188, 224, 229, 236, 252, 255, 272, 283, 324, 343]}}, "density_of_states": {"bin_width_cm-1": 20, "percent_of_modes": [0, 1, 7, 15, 14, 6, 5, 4, 5, 8, 4, 7, 8, 5, 5, 3, 4, 0]}, "mean_frequency_cm-1": 163, "mean_frequency_by_element_cm-1": {"Ba": 79, "Ca": 173, "In": 118, "P": 226}, "debye_temperature_of_the_mean_frequency_K": 313, "widest_gap_cm-1": 0, "zero_point_energy_meV_per_atom": 30.4, "vibrational_free_energy_meV_per_atom": {"50 K": 30, "100 K": 25, "200 K": 3, "298 K": -29, "600 K": -170, "1000 K": -416}, "vibrational_entropy_J_per_K_mol_atoms": {"50 K": 4.9, "100 K": 13.4, "200 K": 26.8, "298 K": 35.8, "600 K": 52.7, "1000 K": 65.3}, "isochoric_heat_capacity_J_per_K_mol_atoms": {"50 K": 8.6, "100 K": 16.1, "200 K": 21.8, "298 K": 23.4, "600 K": 24.5, "1000 K": 24.8}, "isochoric_specific_heat_at_298_K_J_per_g_K": 0.315, "mean_on_site_force_constant_N_per_m": {"Ba": 56, "Ca": 77, "In": 130, "P": 102}, "rms_displacement_along_one_axis_at_298_K_Å": {"Ba": 0.109, "Ca": 0.106, "In": 0.1, "P": 0.099}, "rms_displacement_along_one_axis_at_0_K_Å": {"Ba": 0.042, "Ca": 0.053, "In": 0.041, "P": 0.054}, "rms_displacement_by_axis_at_298_K_Å": {"Ba": {"a": 0.109, "b": 0.11, "c": 0.108}, "Ca": {"a": 0.115, "b": 0.095, "c": 0.1}, "In": {"a": 0.101, "b": 0.093, "c": 0.112}, "P": {"a": 0.105, "b": 0.095, "c": 0.1}}}, "ground_state": {"method": "r²SCAN+rVV10", "program": "dft", "energy_above_hull_meV_per_atom": 12, "magnetic_order": "none"}, "notes_on_the_results": {"notes": ["The zone's boundary is listed only where a wave doubles the cell. The softest mode there has 40% of its kinetic energy on In, 39% on Ba and 15% on P, and moves the atoms mostly along b.", "The spectrum has no gap wider than 6 cm⁻¹.", "The remaining notes are on the crystal's structure and ground state.", "At its size, the gap in r²SCAN+rVV10 is typically 20 to 40% too narrow, by our tests, and can be under half the real one."]}, "run_times": {"this_property": ["r²SCAN+rVV10 single point, 81 runs: from 11 s (9 atoms, 288 k-points) to 63 s (18 atoms, 144 k-points) on 16 vCPUs, summing to 41 min.", "r²SCAN DFPT permittivity and Born charges with their ground state (9 atoms, 160 k-points, further k-points of its own for the field's response): 2.5 min on 16 vCPUs (AMD EPYC).", "phonopy, phonon spectrum and thermal properties from given force constants (9 atoms): 3 s on 4 vCPUs (AMD EPYC).", "phonopy, phonon density of states from given force constants (9 atoms): 2 s on 4 vCPUs (AMD EPYC).", "phonopy, phonon dispersion from given force constants (9 atoms): 1 s on 4 vCPUs (AMD EPYC).", "Together these used 12 vCPU-hours."]}}